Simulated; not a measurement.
{"formula": "CaVO(AsO4)", "space_group": "P2_1", "property": "orbital make-up of the electronic states", "method": {"name": "r²SCAN, with Löwdin's projections of the states", "program": "our DFT code", "known_error": "In our tests on 61 crystals, our DFT code and VASP agreed within 0.05 eV on a centre and 1 point on a share nine times in ten, but another choice of orbitals often changes a share by 10 to 60% of itself, and typically moves a centre by 0.1 eV, or by 0.3 for an early metal's d and 0.7 for a metal's p."}, "notes": ["Our DFT code projects the states on free atoms' orbitals, made orthogonal by Löwdin's method, and our own script averages over energy, so counts and shares are approximate.", "A shell's centre is the mean energy of the middle 80% of its filled states, over all its element's atoms, and its marks are the means around their 10% and 90% points. Its count includes its share of the bonds, so a formally empty shell has one too.", "What a shell has below the lowest energy that is counted, as in the 2s bands of N, O and F, is left out, so its count can be short.", "Energies are from the valence-band top, and states are counted down to −12 eV, or −17 for As 4s. A shell may have gaps between its marks, so its centre is a mean and needn't be a level. Weight in a distant band can pull a mark far out, and the centre too.", "The shares of the highest filled and the lowest empty state are means over any states that are degenerate with them. Those within 0.3 eV can differ, since a flatter band nearby can outweigh that state.", "The rest of the states lies in shells that aren't named, such as most elements' outer s, or in no orbital, as between the atoms. Most metals' empty p shells aren't projected on, so their neighbours' counts and shares take in part of that weight.", "The empty d shell of Ca is projected on for the shares, and not for the counts.", "The d shell of Ca is wide enough to take in part of the neighbours' states, so its weight in the filled states can be too high.", "The remaining notes are on the crystal's structure and ground state.", "r²SCAN can choose the wrong magnetic order, or give one to a crystal that really has none."], "caution": "The crystal's structure or ground state is in some doubt; see the notes after the results.", "values": {"filled_shells": {"V 3d": {"electrons_per_atom": 3.2, "centre_eV": -2.97, "lower_mark_eV": -7.0, "upper_mark_eV": -0.4}, "As 4s": {"electrons_per_atom": 0.5, "centre_eV": -11.89, "lower_mark_eV": -12.1, "upper_mark_eV": -10.0}, "As 4p": {"electrons_per_atom": 1.2, "centre_eV": -8.29, "lower_mark_eV": -9.1, "upper_mark_eV": -6.4}, "O 2p": {"electrons_per_atom": 5.0, "centre_eV": -5.68, "lower_mark_eV": -8.6, "upper_mark_eV": -3.8}}, "shares_within_0.3_eV_of_the_valence_band_top_percent": {"V 3d": 80, "O 2p": 17, "Ca 3d": 1, "the rest": 2}, "shares_within_0.3_eV_of_the_conduction_band_bottom_percent": {"V 3d": 79, "O 2p": 17, "Ca 3d": 1, "the rest": 2}, "shares_of_the_highest_filled_state_percent": {"V 3d": 75, "O 2p": 22, "Ca 3d": 1, "the rest": 2}, "shares_of_the_lowest_empty_state_percent": {"V 3d": 75, "O 2p": 20, "Ca 3d": 1, "As 4p": 1, "the rest": 2}, "other_spins_edge_below_the_valence_band_top_eV": 3.33, "other_spins_edge_above_the_conduction_band_bottom_eV": 0.44, "top_and_bottom_have_opposite_spins": false}, "structure": {"cell": {"a": 5.813, "b": 8.948, "c": 7.577, "beta": 89.85}, "sites": [["Ca", "2a", 0.2249, 0, 0.1554], ["Ca", "2a", 0.272, 0.8303, 0.6667], ["V", "2a", 0.0145, 0.6578, 0.2576], ["V", "2a", 0.508, 0.1667, 0.7554], ["As", "2a", 0.232, 0.462, 0.5998], ["As", "2a", 0.2691, 0.3595, 0.0946], ["O", "2a", -0.0003, 0.3488, 0.5792], ["O", "2a", 0.0153, 0.4494, 0.1251], ["O", "2a", 0.1647, 0.581, 0.7627], ["O", "2a", 0.2428, 0.2481, 0.9128], ["O", "2a", 0.2456, 0.7518, 0.1173], ["O", "2a", 0.2565, 0.0858, 0.6377], ["O", "2a", 0.2579, 0.5763, 0.4183], ["O", "2a", 0.3392, 0.2424, 0.2589], ["O", "2a", 0.4902, 0.3752, 0.622], ["O", "2a", 0.4936, 0.4801, 0.081]], "relaxed_in": "r²SCAN", "starting_structure": "a calculated one from the Materials Project"}, "ground_state": {"method": "r²SCAN", "program": "our DFT code", "energy_above_hull_meV_per_atom": 111, "magnetic_order": "ferromagnetic", "kind_of_order_is_decided_in_this_method": false}, "notes_on_the_results": {"notes": ["The remaining notes are on the crystal's structure and ground state.", "The magnetic order is undecided, since the lowest states are too close to rank with confidence.", "Without a U, the gap in r²SCAN of a compound with moments on an open d shell can be several times too narrow."]}, "run_times": {"this_property": ["Our DFT code, r²SCAN single point with density of states, 2 runs (32 atoms, 80 k-points, 560-point k-mesh for the density of states, spin-polarised): 6.9 to 8.6 min each on 16 vCPUs (AMD EPYC).", "Of these, the runs added for the analysis of the shells (methods run: r²SCAN) used 2.3 vCPU-hours.", "Of these, the runs added for the analysis of the band edges (methods run: r²SCAN) used 1.8 vCPU-hours.", "A calculation may also rest on runs that weren't added for it."]}}